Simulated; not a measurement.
{"formula": "Ca3SnF2", "space_group": "Cmcm", "property": "Seebeck coefficient against doping and temperature", "of": {"carriers": "holes"}, "method": {"name": "Boltzmann equation at a constant relaxation time, on r²SCAN's bands with spin–orbit coupling", "program": "The DFT code and BoltzTraP2 26.3.1", "known_error": "In our only tests with gaps over 1 eV in r²SCAN, on three oxides and TiCoSb, whose gaps reach 2.2 eV, it fell short of all 14 measured coefficients, typically by a third."}, "notes": ["Each mass is that of one parabolic band with as many holes and the same conductivity or Seebeck coefficient. Those are of the holes alone, and count the undoped crystal's own among them.", "While one sign of carrier conducts, the coefficient depends on how the relaxation time changes with energy, and not on its length. The second set of values has scattering in proportion to the density of states, which in doped crystals missed measurements by more, nearly always falling short, and sometimes had the wrong sign.", "Doping only moves the Fermi level in the static crystal's bands, which is crude at 10²¹ per cm³. Phonon drag and polarons are left out, and whether the crystal can be so doped or so heated isn't calculated.", "The remaining notes are on the crystal's structure and ground state.", "The gap in r²SCAN is typically 20 to 30% too narrow, by our tests."], "caution": "Some of these results are doubtful; see the notes after them.", "structure": {"cell": {"a": 8.976, "b": 11.615, "c": 5.262}, "sites": [["Ca", "4c", 0, 0.1114, 0.25], ["Ca", "8g", 0.2013, 0.3865, 0.25], ["Sn", "4c", 0, 0.6959, 0.25], ["F", "8e", 0.1529, 0, 0]], "relaxed_in": "r²SCAN", "starting_structure": "a calculated one from the Alexandria database"}, "values": {"net_doping_per_cm3": [1e+18, 1e+19, 1e+20, 1e+21], "seebeck_coefficient_microvolt_per_K": {"300 K": [572, 376, 194, 61], "600 K": [684, 486, 293, 127], "900 K": [541, 552, 358, 180]}, "seebeck_coefficient_with_scattering_by_density_of_states_microvolt_per_K": {"300 K": [479, 284, 111, 10], "600 K": [600, 402, 210, 59], "900 K": [419, 471, 280, 112]}, "seebeck_coefficient_by_axis_microvolt_per_K": {"a": {"300 K": [561, 364, 179, 31], "600 K": [652, 454, 259, 81], "900 K": [620, 513, 317, 138]}, "b": {"300 K": [583, 386, 199, 64], "600 K": [688, 490, 295, 129], "900 K": [589, 549, 354, 172]}, "c": {"300 K": [626, 432, 258, 112], "600 K": [759, 561, 366, 184], "900 K": [442, 608, 415, 223]}}, "conductivity_over_relaxation_time_1e18_per_ohm_m_s": {"300 K": [0.021, 0.21, 1.8, 10], "600 K": [0.012, 0.12, 1.2, 8.6], "900 K": [0.011, 0.091, 0.89, 7.5]}, "conductivity_over_relaxation_time_by_axis_1e18_per_ohm_m_s": {"a": {"300 K": [0.05, 0.49, 4.2, 18], "600 K": [0.025, 0.25, 2.3, 13], "900 K": [0.017, 0.15, 1.5, 10]}, "b": {"300 K": [0.0032, 0.031, 0.29, 1.6], "600 K": [0.002, 0.02, 0.19, 1.4], "900 K": [0.0016, 0.014, 0.14, 1.2]}, "c": {"300 K": [0.01, 0.1, 0.99, 11], "600 K": [0.011, 0.11, 1.1, 11], "900 K": [0.014, 0.11, 1.1, 11]}}, "undoped_seebeck_coefficient_microvolt_per_K": {"600 K": -601, "900 K": -451}, "undoped_seebeck_coefficient_with_scattering_by_density_of_states_microvolt_per_K": {"600 K": -691, "900 K": -494}, "undoped_seebeck_coefficient_by_axis_microvolt_per_K": {"a": {"600 K": 134, "900 K": -138}, "b": {"600 K": -251, "900 K": -387}, "c": {"600 K": -937, "900 K": -597}}, "undoped_conductivity_over_relaxation_time_1e18_per_ohm_m_s": {"600 K": 9.2e-05, "900 K": 0.0082}, "undoped_conductivity_over_relaxation_time_by_axis_1e18_per_ohm_m_s": {"a": {"600 K": 8.1e-05, "900 K": 0.0074}, "b": {"600 K": 9e-06, "900 K": 0.00099}, "c": {"600 K": 0.00019, "900 K": 0.016}}, "undoped_carriers_of_each_sign_per_cm3": {"600 K": 1900000000000000.0, "900 K": 2.1e+17}, "fermi_level_below_the_valence_band_top_eV": {"300 K": [-0.11, -0.05, 0.02, 0.13], "600 K": [-0.29, -0.17, -0.05, 0.1], "900 K": [-0.5, -0.32, -0.14, 0.06]}, "conductivity_mass_in_electron_masses": {"300 K": [1.3, 1.4, 1.5, 2.7], "600 K": [2.3, 2.3, 2.4, 3.3], "900 K": [3.1, 3.1, 3.2, 3.8]}, "seebeck_mass_in_electron_masses": {"300 K": [1.8, 1.9, 2.0, 2.1], "600 K": [2.2, 2.2, 2.2, 2.4], "900 K": [2.5, 2.5, 2.5, 2.7]}, "highest_power_factor_over_relaxation_time_1e10_W_per_m_K2_s": {"300 K": 7.2, "600 K": 14, "900 K": 24}, "doping_at_that_power_factor_per_cm3": {"300 K": 2e+20, "600 K": 5e+20, "900 K": 1e+21}, "seebeck_coefficient_at_that_power_factor_microvolt_per_K": {"300 K": 158, "600 K": 165, "900 K": 180}, "gap_of_these_bands_eV": 1.21}, "ground_state": {"method": "r²SCAN", "program": "dft", "energy_above_hull_meV_per_atom": 8, "magnetic_order": "none"}, "notes_on_the_results": {"notes": ["The undoped crystal's own electrons and holes change the coefficient by 10 μV/K or more up to 10¹⁸ per cm³ at 900 K, and the second set's often at heavier doping and lower temperature too. Those values hang on the gap, and on giving electrons and holes the same relaxation time. r²SCAN usually makes a gap too narrow. HSE06 gives these bands a gap of 1.39 eV.", "The bands have a gap of 1.21 eV, against a gap of 1.27 eV without spin–orbit coupling.", "Within 0.3 eV of their top, the valence bands have maxima at Γ (one valley), at Γ (one valley, 0.15 eV lower) and at a point near k = (0, 1, 0.14) (2 valleys, 0.25 eV lower). Here k is in the reciprocal axes of the conventional cell. Valleys with a barrier of under 15 meV between them count as one. Where two bands cross, the interpolation can make the crossing look like a valley.", "The sums count the calculated bands' states within 1.2 eV of the band edges, with BoltzTraP2's limit on the Fermi function's argument (fd._FD_XMAX) set to 60. For the second set, our script finds the mean squared velocity at each energy in bins of 0.005 meV, on up to eight randomly shifted k-meshes.", "BoltzTraP2 interpolated the bands from 299 k-points that symmetry leaves distinct, and misses further points near the edges by about 2 meV. As a check, the sums were repeated with those further points in the interpolation, with other random shifts. That changes the given tables of Seebeck coefficients and conductivities by 2% or less, with a coefficient's size taken as at least 86 μV/K and at most 500.", "The undoped values hang on the gap, and the coefficient above all on the assumption that electrons and holes have the same relaxation time. At 600 K they hold only for a perfect crystal, since a real one's defects can outnumber so few carriers. At 300 K so few carriers cross the gap that they aren't given.", "The values without an axis are for grains of all orientations side by side. It can conduct under 5% as well along b as it does at best, so the coefficient there is of little use, and a few carriers of the other sign can set it.", "The highest power factor is sought among the dopings of 10¹⁷ to 10²¹ per cm³ that give the coefficient the carriers' own sign, and leave the Fermi level within 0.5 eV of the gap. At 900 K it is still rising at one of those limits."]}, "run_times": {"this_property": ["r²SCAN+SOC single point with band energies, 3 runs (12 atoms, 45 k-points): from 18 s (bands at 36 k-points) to 55 s (bands at 140 k-points) on 16 vCPUs (AMD EPYC), summing to 1.9 min.", "BoltzTraP2, band interpolation and Boltzmann transport, 2 runs (12 atoms, 11 bands): 16 s (327 irreducible k-points) and 21 s (299 irreducible k-points) on 4 vCPUs (AMD EPYC).", "BoltzTraP2, band interpolation and search for valleys (12 atoms, 11 bands, 299 irreducible k-points): 2 s on 4 vCPUs (AMD EPYC).", "Together these used 34 vCPU-minutes."]}}